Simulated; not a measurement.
{"formula": "Lu(OH)2Br", "space_group": "P2_1/m", "property": "spin–orbit splittings at the band edges", "method": {"name": "r²SCAN with spin–orbit coupling", "program": "dft", "known_error": "In our tests on 11 semiconductors with no atom heavier than tellurium, r²SCAN's split-off energies were typically 5% under the measured ones (in Carrier and Wei, arXiv:cond-mat/0403409), while its gaps are usually too narrow, and its spin splittings have had only one test against measurement (Sakano et al., arXiv:1205.3005)."}, "notes": ["The bands, and so the gap, were made self-consistent with spin–orbit coupling, with no atom moved.", "The crystal has an inversion, which with time reversal keeps every level twofold, so no band's spins are split.", "r²SCAN puts lutetium's filled 4f level too high, so it may form the valence top here or mix into it, where a real crystal's doesn't.", "The remaining notes are on the crystal's structure and ground state.", "The gap in r²SCAN+rVV10 is typically 20 to 30% too narrow, by our tests."], "structure": {"cell": {"a": 6.172, "b": 3.565, "c": 6.832, "beta": 105.12}, "sites": [["Lu", "2e", 0.2203, 0.25, 0.4002], ["O", "2e", 0.0431, 0.25, 0.6529], ["O", "2e", 0.6068, 0.25, 0.4154], ["H", "2e", 0.1308, 0.25, 0.7932], ["H", "2e", 0.6244, 0.25, 0.2785], ["Br", "2e", 0.7228, 0.25, 0.9227]], "relaxed_in": "r²SCAN+rVV10", "starting_structure": "a calculated one, made by putting other elements into a structure from the Materials Project or the Crystallography Open Database and relaxing it with the learned potential PET-OMat"}, "values": {"r²SCAN_gap_without_the_coupling_eV": 4.56, "r²SCAN_gap_with_the_coupling_eV": 4.39, "valence_top_at": "Γ", "conduction_bottom_at": "Γ", "valence_spin_splitting_meV": 0, "valence_spin_splitting_coefficient_α_eV_Å": 0, "conduction_spin_splitting_meV": 0, "conduction_spin_splitting_coefficient_α_eV_Å": 0}, "ground_state": {"method": "r²SCAN+rVV10", "program": "dft", "energy_above_hull_meV_per_atom": 0, "magnetic_order": "none"}, "notes_on_the_results": {"notes": ["Without the coupling, neither edge is a threefold level that lies clear of the other bands, so no split-off energy is given."]}, "run_times": {"this_property": ["r²SCAN single point, 2 runs (12 atoms): 10 s (72 k-points) and 12 s (270 k-points) on 4 vCPUs (Intel Xeon).", "r²SCAN single point with band energies (12 atoms, 72 k-points, bands at 133 k-points): 5 s on 16 vCPUs (AMD EPYC).", "r²SCAN single point with band energies (12 atoms, 72 k-points, bands at 5 k-points): 7 s on 4 vCPUs (Intel Xeon).", "r²SCAN+SOC single point with band energies (12 atoms, 72 k-points, with a search for the band edges over many further k-points): 7 s on 16 vCPUs (AMD EPYC).", "Together these used 5.1 vCPU-minutes."]}}